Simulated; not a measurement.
{"formula": "Ca5Ta4O15", "space_group": "P-3m1", "property": "effective masses", "method": {"name": "r²SCAN without spin–orbit coupling or phonons, as the bare bands' conductivity masses, averaged over each edge's carriers at 300 K", "program": "The DFT code and BoltzTraP2 26.3.1", "known_error": "In our tests against HSE06 with spin–orbit coupling, r²SCAN's mean masses were 8% off for the electrons of 12 semiconductors and 13% off for the holes of nine, which were mostly too light."}, "notes": ["A carrier's mass is the harmonic mean over directions.", "The distance to the next band is the least at one k-point, among the states within 0.1 eV of the edge.", "A density-of-states mass gives the effective density of states at 300 K, and can lie under the conductivity mass where a band isn't parabolic.", "Spin–orbit coupling on its heavy atoms can change the masses markedly.", "The remaining notes are on the crystal's structure and ground state.", "In a wide-gap oxide of Ti, V, Nb, Ta, Mo or W, the gap in r²SCAN is typically 0 to 15% below the measured edge of absorption, by our tests.", "With spin–orbit coupling a gap in r²SCAN is usually too narrow, so it needn't be nearer the real one than the gap without."], "values": {"electron_mass_mₑ": 1.3, "electron_masses_by_direction_mₑ": {"in the ab plane": 0.93, "along c": 6.4}, "electron_density_of_states_mass_mₑ": 1.7, "effective_density_of_conduction_states_at_300_K_per_cm3": 5.5e+19, "conduction_bottom_at": "Γ", "distance_to_the_next_conduction_band_eV": 0.0, "hole_mass_mₑ": 2.3, "hole_masses_by_direction_mₑ": {"in the ab plane": 1.7, "along c": 7.6}, "hole_density_of_states_mass_mₑ": 2.0, "effective_density_of_valence_states_at_300_K_per_cm3": 7.2e+19, "valence_top_at": "A", "distance_to_the_next_valence_band_eV": 0.11}, "structure": {"cell": {"a": 5.575, "c": 11.34}, "sites": [["Ca", "1a", 0, 0, 0], ["Ca", "2d", "1/3", "2/3", 0.2385], ["Ca", "2d", "1/3", "2/3", 0.5463], ["Ta", "2c", 0, 0, 0.319], ["Ta", "2d", "1/3", "2/3", 0.8951], ["O", "3e", 0.5, 0, 0], ["O", "6i", 0.1625, 0.8375, 0.8058], ["O", "6i", 0.1723, 0.8277, 0.3941]], "relaxed_in": "r²SCAN", "starting_structure": "a calculated one from the Materials Project"}, "ground_state": {"method": "r²SCAN", "program": "dft", "energy_above_hull_meV_per_atom": 90, "magnetic_order": "none"}, "notes_on_the_results": {"notes": ["The remaining notes are on the crystal's structure and ground state.", "Another structure of this formula, one built by analogy with a form of Sr₅Ta₄O₁₅, in space group P-3c1, lies 88 meV per atom below the crystal."]}, "run_times": {"this_property": ["r²SCAN single point with band energies, 6 runs (24 atoms, 36 k-points): from 8 s (bands at 31 k-points) to 53 s (bands at 320 k-points) on 16 vCPUs (AMD EPYC), summing to 2.5 min.", "BoltzTraP2, band interpolation and Boltzmann transport (24 atoms, 8 bands, 501 irreducible k-points): 24 s on 4 vCPUs (AMD EPYC).", "Together these used 41 vCPU-minutes."]}}